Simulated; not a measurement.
{"property": "binding of a point defect to a dislocation", "host": "GaP", "host_structure": "zinc-blende", "dislocation": "perfect 60° dislocation", "burgers_vector": "1/2⟨110⟩, 3.86 Å long", "line": "⟨110⟩", "glide_plane": "{111}", "core": "P core", "form": "glide set, with a 5/7 ring and a single period (rings as seen along the line)", "defect": "Si in place of P", "series": ["Substitutes for P, and its vacancy, at the perfect 60° dislocation (P core) in GaP, by defect", "Si in place of P at the dislocations of GaP, by dislocation"], "definition": "The defect's energy in the perfect crystal less that at its best place found at the core, each over the same cell without it, so that a positive value means attraction. The defect is defined by the atoms added and removed, and may take any shape. The main value has the Fermi level at the middle of each method's own gap, and on each side the charge that HSE06 makes stable there, among those found. The cores' own bands keep their filling.", "cell": "A periodic cell of 576 atoms, 15.4 Å long along the line, has two straight dislocations of opposite sign. Each lies 19 Å from the nearest other, and the cell was strained to cancel its mean stress, except along the line. They were begun undissociated, and the cell is too small for widely split partials. The two cores are chemically unlike, and can carry opposite charges, which shifts each one's electrostatic potential. One dislocation takes the defect.", "method": "Plane-wave PAW DFT in our DFT code, at 0 K, with no vibrations or spin–orbit coupling. Every run has a cutoff of 330 eV (the middle of its fade, and below the program's default for many elements) and Gaussian smearing of 0.01 eV. r²SCAN relaxed the structures, at its own lattice. The values in HSE06 and a dielectric-dependent r²SCAN hybrid (10.7% exact exchange, which is 1/ε∞ in r²SCAN) are single points on those. Each supercell's energy follows our DFT code's search for lower electronic states, magnetic ones included. The reference is a perfect supercell of 576 atoms with the same length along the line. Forces are under 0.02 eV/Å, at the k-point (¼, ¼, ¼). Charged cells have Kumagai and Oba's correction, with r²SCAN's static permittivity (a mean of 11.4), and the two cells are aligned by the potential at the atoms farthest from the cores. A charge counts only where our own test finds its carriers bound to the defect, and not spread through the cell or along a core. A carrier that only a hybrid's own relaxation would trap is missed.", "search": "At the core the learned potential PET-MAD made 57 relaxations, from unlike sites and from random leaps. At each charge of the main search another learned potential relaxed 37 starts. DFT relaxed 26 structures: the lowest of those and some sites picked for their strain or bonding, and at other charges its own lowest and some with a bond opened. The perfect crystal was searched likewise, with 3 in DFT.", "known_errors": "This kind of calculation missed its small check against measurements. In Si, r²SCAN binds neutral O 44% and neutral B 90% more strongly than measured, and neutral Au 53% more weakly, though measurements average over sites. A weaker check of sites, mostly against images of nitride alloys, passed with 9 of 10: in eight cases in GaN, AlN and diamond (four from one experiment) r²SCAN puts the solute on the observed side of the core, as its size alone would, and in GaN it picks the dislocation that gathers more Al, but not the one that gathers more Mg. Binding energies in other hosts, and the charge levels, are unchecked. In 15 repeats, a cell with 1.8 times the atoms changed r²SCAN's binding by 0.025 eV (3%) on average, and by up to 0.08 eV (20%) for a charged dopant in GaAs. In 5, a longer line changed it by 0.016 eV (1%) on average. In 29 random cases, two searches from different seeds, one twice as wide and neither with exchanges of atoms, gave main values within 0.05 eV in 25. For a vacancy and an interstitial in SiC they differed by 0.6 and 0.7 eV (19 and 66%). In 6 cases the energy at some charge differed by over 0.1 eV, so the other charges and the levels are less sure. On 67 bindings in 14 semiconductors, r²SCAN in VASP differed by 0.024 eV (2%) on average, and at most by 0.18 eV (43%), for Cu in InP. That leaves out five in which VASP ended in another spin state, and those in which it gave no value. In 58 tests of r²SCAN, PBEsol and RPBE on small cells, these settings gave forces within 0.5% of those at 600 eV with the default cores.", "doubts": ["A charged defect's binding here includes the electrostatic potential of a charged line, which depends on the distance to the other core, and in a real crystal on its screening."], "charge": {"at_the_core": 1, "in_the_perfect_crystal": -1}, "binding_energy_eV": {"r²SCAN": 0.8, "HSE06": 1.07, "dielectric-dependent r²SCAN hybrid": 0.92}, "agreement": "All find attraction. They span 0.27 eV, or 29% of their mean size.", "by_charge": {"+3": {"r²SCAN at the core": "2 P + 2 Ga at 2.30–2.37 Å, 0.0 μB, but not stable while the clean core is neutral, so the core itself may hold these carriers", "r²SCAN in the perfect crystal": "not calculated"}, "+2": {"r²SCAN at the core": "2 P + 2 Ga at 2.31–2.37 Å, 1.0 μB, but not stable while the clean core is neutral, so the core itself may hold these carriers", "r²SCAN in the perfect crystal": "not calculated"}, "+1": {"r²SCAN at the core": "2 P + 2 Ga at 2.21–2.48 Å, 0.0 μB", "r²SCAN in the perfect crystal": "leaves holes in a band"}, "0": {"r²SCAN at the core": "4 Ga at 2.38–2.47 Å, 1.0 μB", "r²SCAN in the perfect crystal": "4 Ga at 2.35–2.38 Å, 1.0 μB", "binding_eV": {"r²SCAN": 0.67}}, "−1": {"r²SCAN at the core": "4 Ga at 2.37–2.46 Å, 0.0 μB", "r²SCAN in the perfect crystal": "4 Ga at 2.35 Å, 0.0 μB", "binding_eV": {"r²SCAN": 0.34, "HSE06": 0.35}}}, "charge_levels": {"about": "Transitions between the charges that count, in eV above the perfect crystal's valence edge, so with no shallow, hydrogen-like ones. HSE06 has only the charges that r²SCAN makes stable in or near its gap, at the core or in the crystal. The core's are given only within the window in which the clean core stays neutral, as judged by the clean array's bands and by opening or forming a bond to trap two carriers, with like trials of one. Here it's narrowed by a deeper trap, which separate runs found by relaxing a guest's charged form without the guest.", "r²SCAN": {"crystal's_gap": 1.85, "in_the_perfect_crystal": {"0/−1": 0.08}, "window": [0.46, 1.11], "at_the_core": "none found", "binding_eV_with_the_Fermi_level_at_the_window's_ends": [1.73, 0.43]}, "HSE06": {"crystal's_gap": 2.23, "in_the_perfect_crystal": {"0/−1": 0.14}, "window": [0.76, 1.51], "at_the_core": {"+1/−1": 1.48}, "binding_eV_with_the_Fermi_level_at_the_window's_ends": [1.78, 0.35]}}, "by_place": {"about": "r²SCAN's binding at each unlike place that it relaxed, with the charge −1 there and in the perfect crystal. It leaves out 5 where the defect didn't hold that charge or the other dislocation changed, which may be lower.", "columns": ["x from the core's middle (Å)", "y", "the clean site's volume (% over the crystal's)", "nearest atoms", "binding (eV)"], "rows": [[-1.4, 3.0, 9.1, "4 Ga at 2.37–2.46 Å", 0.34], [-1.0, -0.3, -6.0, "1 P + 3 Ga at 2.24–2.37 Å", 0.3], [10.0, 9.5, 0.2, "4 Ga at 2.35 Å", 0.06, "between the dislocations"], [-0.8, -3.4, -7.8, "4 Ga at 2.29–2.34 Å", -0.59]]}, "structures_in_r²SCAN": {"about": "Of the main states. Atoms are given in Å from the guest, with z along the line, and at the core y normal to {111}. The crystal's nearest neighbours are 2.36 Å apart. A Löwdin charge depends on its basis, and suits only a comparison of the two places.", "clean_core": {"period_ang": 3.86, "in_7.71_ang_of_line": {"rings_of_3_4_5_or_7_atoms": {"5": 2, "7": 6}, "atoms_without_their_four_usual_neighbours": {"P bonded to 2 Ga and 1 P": 2, "P bonded to 3 Ga and 1 P": 2}}, "shortest_and_longest_bonds_ang": {"Ga–P": [2.29, 2.52], "P–P": [2.21, 2.21]}, "least_and_greatest_bond_angle_deg": [85, 137]}, "at_the_core": {"ang_from_the_core's_middle": 0.9, "side": "level with its middle", "clean_site's_Voronoi_volume_percent_over_the_crystal's": 6.5, "clean_site's_neighbours": {"Ga": 2, "P": 1}, "electron's_potential_energy_at_the_clean_site_over_the_far_atoms'_eV": 0.43, "nearest_atoms": "2 P + 2 Ga at 2.21–2.48 Å", "ang_off_its_site": 1.4, "host_atoms_that_moved_over_0.3_bonds": 0, "Lowdin_charge_e": 0.16, "moment_added_to_the_cell_muB": 0.0, "charge_correction_eV": 0.07, "atoms": ["Si 0.00 0.00 0.00", "P -2.19 0.15 0.22", "Ga 1.93 1.21 0.68", "P 0.08 -0.04 -2.39", "Ga 0.47 -2.10 1.23", "Ga -2.64 -2.16 -0.07", "Ga 0.55 -2.35 -2.43", "P 3.22 0.35 -1.12", "P 1.66 -3.04 -0.54", "Ga -3.02 1.19 -1.68", "Ga -2.80 1.19 2.21", "P -1.60 -2.98 1.79", "Ga 2.02 1.11 -3.10", "P 1.50 3.54 0.53", "P -1.93 0.11 -3.43", "P -1.60 -3.05 -2.01", "P 3.13 0.36 2.65"]}, "in_the_perfect_crystal": {"nearest_atoms": "4 Ga at 2.35 Å", "ang_off_its_site": 0.0, "host_atoms_that_moved_over_0.3_bonds": 0, "Lowdin_charge_e": -0.08, "moment_added_to_the_cell_muB": 0.0, "charge_correction_eV": 0.06, "atoms": ["Si 0.00 0.00 0.00", "Ga -1.11 0.78 -1.91", "Ga -1.11 0.78 1.91", "Ga 0.00 -2.35 0.00", "Ga 2.21 0.78 0.00", "P -0.01 0.01 3.87", "P -0.01 0.01 -3.87", "P -2.23 -3.17 0.00", "P -3.35 0.01 -1.94", "P 1.11 -3.17 1.93", "P -3.35 0.01 1.94", "P -1.12 3.16 -1.94", "P 1.11 -3.17 -1.93", "P -1.12 3.16 1.94", "P 2.25 3.16 0.00", "P 3.36 0.01 -1.93", "P 3.36 0.01 1.93"]}}, "run_times": ["r²SCAN relaxation of the host alone in the dipole's cell, with a search for lower electronic states, in our DFT code (576 atoms): 45 s on one H100.", "a search of a defect's sites and shapes, with the learned potential PET-MAD, 2 runs (576 atoms): 202 to 226 s each on 16 vCPUs (AMD EPYC, Intel Xeon).", "r²SCAN relaxation of the defect in the dipole's cell, with a search for lower electronic states, in our DFT code, 26 runs (576 atoms): 44 to 148 s each on one H100.", "relaxations with a learned potential, and not DFT, 8 runs (576 atoms): 4 to 14 s each on one shared H100.", "r²SCAN relaxation of the host after the guest has left, in the dipole's cell, with a search for lower electronic states, in our DFT code, 8 runs (576 atoms): 50 to 69 s each on one H100.", "HSE06 single point of the defect in the dipole's cell, with a search for lower electronic states, in our DFT code, 3 runs (576 atoms): 84 to 87 s each on one H100.", "HSE06 single point of the host alone in the dipole's cell, with a search for lower electronic states, in our DFT code (576 atoms): 85 s on one H100.", "r²SCAN relaxation of carriers that the clean core traps, in the dipole's cell, with a search for lower electronic states, in our DFT code, 8 runs (576 atoms): 46 to 149 s each on one H100.", "HSE06 single point of carriers that the clean core traps, in the dipole's cell, with a search for lower electronic states, in our DFT code, 2 runs (576 atoms): 87 to 97 s each on one H100.", "dielectric-dependent r²SCAN hybrid single point of the defect in the dipole's cell, with a search for lower electronic states, in our DFT code (576 atoms): 124 s on one H100.", "dielectric-dependent r²SCAN hybrid single point of the host alone in the dipole's cell, with a search for lower electronic states, in our DFT code (576 atoms): 116 s on one H100.", "r²SCAN relaxation of the host alone in the perfect supercell, with a search for lower electronic states, in our DFT code (576 atoms): 35 s on one H200.", "r²SCAN relaxation of the defect in the perfect supercell, with a search for lower electronic states, in our DFT code, 3 runs (576 atoms): 41 to 90 s each on one H100.", "HSE06 single point of the defect in the perfect supercell, with a search for lower electronic states, in our DFT code, 2 runs (576 atoms): 91 to 128 s each on one H100.", "HSE06 single point of the host alone in the perfect supercell, with a search for lower electronic states, in our DFT code (576 atoms): 79 s on one H200.", "dielectric-dependent r²SCAN hybrid single point of the defect in the perfect supercell, with a search for lower electronic states, in our DFT code (576 atoms): 121 s on one H100.", "dielectric-dependent r²SCAN hybrid single point of the host alone in the perfect supercell, with a search for lower electronic states, in our DFT code (576 atoms): 112 s on one H200."]}